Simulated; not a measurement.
{"formula": "BiOSe", "space_group": "I4/mmm", "property": "electric field gradients and quadrupole couplings", "method": {"name": "r²SCAN", "program": "dft", "known_error": "In our tests on 74 crystals, 83 quadrupole couplings of various elements lay typically 10% from the measured ones, and within 25% four times in five, though small ones can be far off."}, "notes": ["The gradients are for atoms at rest. Vzz is the tensor's principal value of largest size. A coupling is the size of eQVzz/h, for the isotope's tabulated quadrupole moment Q (Stone, IAEA, INDC(NDS)-0833, 2021, and for Bi arXiv:2503.19488). The gradients are calculated with harder PAW data than usual, which can change the gradients at elements other than Bi by about a tenth.", "Spin–orbit coupling is left out, which can move the gradients at and beside Bi. In our tests it moved some heavy elements' by next to nothing, and Bi's in Bi₂Se₃ by over half.", "The remaining notes are on the crystal's structure and ground state.", "The ground state's two gaps alone don't show whether spin–orbit coupling has inverted the bands.", "Without spin–orbit coupling, the gap in r²SCAN of a compound of Pb, Bi or Po can be far wider than the real one, as it is in PbTe and Bi₂Te₃.", "With spin–orbit coupling a gap in r²SCAN is usually too narrow, unless the bands are inverted, so it needn't be nearer the real one than the gap without."], "values": {"sites": {"Bi": {"Vzz_1e21_V_per_m2": -4.65, "asymmetry": 0.0, "Vzz_axis": "along c", "isotope": "209Bi", "quadrupole_coupling_size_MHz": 47.4, "highest_NQR_line_MHz": 7.9}, "O": {"Vzz_1e21_V_per_m2": -0.73, "asymmetry": 0.0, "isotope": "17O", "quadrupole_coupling_size_MHz": 0.45, "highest_NQR_line_MHz": 0.135}, "Se": {"Vzz_1e21_V_per_m2": 54.0, "asymmetry": 0.0}}}, "structure": {"cell": {"a": 3.994, "c": 15.541}, "sites": [["Bi", "4e", 0, 0, 0.1694], ["O", "4d", 0, 0.5, 0.25], ["Se", "4e", 0, 0, 0.4246]], "relaxed_in": "r²SCAN", "starting_structure": "a calculated one from the Alexandria database"}, "ground_state": {"method": "r²SCAN", "program": "dft", "energy_above_hull_meV_per_atom": 39, "magnetic_order": "none"}, "notes_on_the_results": {"notes": ["By Löwdin's projections, Bi's p orbital along the axis of Vzz holds 0.62 electrons, and the two across it 0.60 each on average. These counts move charge from anions to cations, so they compare only between sites with like neighbours, and to about 0.03 electron. So small an imbalance says little about the gradient."]}, "run_times": {"this_property": ["r²SCAN single point with electric field gradients (6 atoms, 400 k-points, 800 eV cutoff): 7 s on 4 vCPUs (AMD EPYC).", "r²SCAN single point (6 atoms, 400 k-points): 4 s on 4 vCPUs (AMD EPYC).", "Together these used 44 vCPU-seconds."]}}